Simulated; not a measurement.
{"formula": "Mn4Ni15Zn", "space_group": "P4/mmm", "property": "electric field gradients and quadrupole couplings", "method": {"name": "r²SCAN", "program": "dft", "known_error": "In our tests on 74 crystals, none a known magnet or with a U, 83 quadrupole couplings lay typically 10% from the measured ones, but small ones can be far off, and in four salts with nearly degenerate d orbitals Fe's Mössbauer splittings were mostly 1.6 to 3 times too large."}, "notes": ["The gradients are those of the magnetic state, whose order, uneven filling of the orbitals or slight distortion can give a site a gradient or an asymmetry that the structure's symmetry forbids. An NQR line leaves out the hyperfine field of that order, which would split it.", "The remaining notes are on the crystal's structure and ground state.", "r²SCAN can give a metal moments that are too large, or that the real one lacks, and can choose the wrong order."], "caution": "Some of these results are doubtful; see the notes after them.", "structure": {"cell": {"a": 3.545, "c": 17.709}, "sites": [["Mn", "2g", 0, 0, 0.1989], ["Mn", "2g", 0, 0, 0.3998], ["Ni", "1c", 0.5, 0.5, 0], ["Ni", "2e", 0, 0.5, 0.5], ["Ni", "2h", 0.5, 0.5, 0.199], ["Ni", "2h", 0.5, 0.5, 0.3995], ["Ni", "4i", 0, 0.5, 0.0991], ["Ni", "4i", 0, 0.5, 0.2993], ["Zn", "1a", 0, 0, 0]], "relaxed_in": "r²SCAN", "starting_structure": "a calculated one from the Alexandria database"}, "values": {"sites": null}, "ground_state": {"method": "r²SCAN", "program": "dft", "energy_above_hull_meV_per_atom": 5, "magnetic_order": "ferromagnetic"}, "notes_on_the_results": {"notes": ["The gradients are for atoms at rest. Vzz is the tensor's principal value of largest size, in 10²¹ V/m², and η its asymmetry. C_Q is the size of eQVzz/h, for ⁵⁵Mn, which has spin 5/2 and Q = +330 mb (Stone, IAEA, INDC(NDS)-0833, 2021). A site's number counts its element's sites in the structure's order. None is given as a value, since a gradient at Mn didn't settle.", "At Mn1, Vzz = −0.160 along c and η = 0, so ⁵⁵Mn has C_Q = 1.27 MHz and its highest NQR line at 0.382 MHz. A coarser mesh of k-points changes it by 14%.", "The gradient at Mn2 didn't settle, since its Vzz of about +0.01 changes by 0.04 on a coarser mesh of k-points.", "By Löwdin's projections, Mn1's d orbitals hold 5.72 electrons, and dxy + dx²−y² − (dxz + dyz)/2 − dz² is −0.01, with z along the axis of Vzz. These counts move charge from anions to cations, so they compare only between sites with like neighbours, and to about 0.03 electron. A positive imbalance makes Vzz more positive, but uneven p orbitals, which aren't counted, often outweigh it.", "Vzz at other sites: Ni1 +0.04, Ni2 +1.06, Ni3 +0.79, Ni4 +1.06, Ni5 +0.54, Ni6 +1.09, Zn +0.21. Vzz at Ni1 is unsure, since it changes much with the k-points.", "At another element's site that isn't called unsure, a coarser mesh of k-points may change the gradient by up to a quarter, or by 0.04 × 10²¹ V/m² where it is small."]}, "run_times": {"this_property": ["r²SCAN single point with electric field gradients, 2 runs (20 atoms, spin-polarised): 46 s (392 k-points) and 3.4 min (900 k-points) on 16 vCPUs.", "r²SCAN single point (20 atoms, 968 k-points, spin-polarised): 3.4 min on 16 vCPUs (AMD EPYC).", "Together these used 2.0 vCPU-hours."]}}